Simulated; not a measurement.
{"formula": "Rb3Ag2CaCl9", "space_group": "P-3m1", "property": "orbital make-up of the electronic states", "method": {"name": "r²SCAN+rVV10, with Löwdin's projections of the states", "program": "our DFT code", "known_error": "In our tests on 61 crystals, our DFT code and VASP agreed within 0.05 eV on a centre and 1 point on a share nine times in ten, but another choice of orbitals often changes a share by 10 to 60% of itself, and typically moves a centre by 0.1 eV, or by 0.3 for an early metal's d and 0.7 for a metal's p."}, "notes": ["Our DFT code projects the states on free atoms' orbitals, made orthogonal by Löwdin's method, and our own script averages over energy, so counts and shares are approximate.", "A shell's centre is the mean energy of the middle 80% of its filled states, over all its element's atoms, and its marks are the means around their 10% and 90% points. Its count includes its share of the bonds, so a formally empty shell has one too.", "Energies are from the Fermi level, and states are counted down to −12 eV, or −17 for Rb 4p and Cl 3p. A shell may have gaps between its marks, so its centre is a mean and needn't be a level. Weight in a distant band can pull a mark far out, and the centre too.", "Densities of states are of both spins, and are converged to about 5%, except beside narrow peaks and in dips. Those at the Fermi level are averaged over about 0.1 eV, so beside a steep edge they take in its tail.", "The empty d shell of Rb isn't projected on, though those of Ca, Sr and Ba are. So the other atoms' figures take in part of that weight, and can read up to about a fifth higher than they would beside one of those three.", "The rest of the states lies in shells that aren't named, such as most elements' outer s, or in no orbital, as between the atoms. Most metals' empty p shells aren't projected on, so their neighbours' counts and shares take in part of that weight.", "The empty d shell of Ca is projected on for the shares, and not for the counts.", "The d shell of Ca is wide enough to take in part of the neighbours' states, so its weight at the Fermi level can be too high.", "These states are calculated without spin–orbit coupling, which would split Rb 4p."], "caution": "The crystal's structure or ground state is in some doubt; see the notes after the results.", "values": {"filled_shells": {"Rb 4p": {"electrons_per_atom": 6.0, "centre_eV": -9.72, "lower_mark_eV": -9.8, "upper_mark_eV": -9.7}, "Ag 4d": {"electrons_per_atom": 9.5, "centre_eV": -3.62, "lower_mark_eV": -5.0, "upper_mark_eV": -1.4}, "Cl 3p": {"electrons_per_atom": 5.6, "centre_eV": -2.33, "lower_mark_eV": -4.4, "upper_mark_eV": -1.3}}, "states_at_the_fermi_level_per_eV_per_atom": 0.3, "mean_states_per_eV_per_atom_in_ranges_from_the_fermi_level": {"−1.5 to 0 eV": 0.48, "−0.3 to 0 eV": 0.14, "0 to 0.3 eV": 0.44, "0 to 1.5 eV": 0.089}, "shares_at_the_fermi_level_percent": {"Cl 3p": 60, "Ag 4d": 35, "Ca 3d": 2, "the rest": 3}, "states_at_the_fermi_level_per_eV_per_atom_of_its_element": {"Ag 4d": 0.8, "Ca 3d": 0.073, "Cl 3p": 0.3}}, "structure": {"cell": {"a": 7.267, "c": 8.953}, "sites": [["Rb", "1a", 0, 0, 0], ["Rb", "2d", "1/3", "2/3", 0.3341], ["Ag", "2d", "1/3", "2/3", 0.8439], ["Ca", "1b", 0, 0, 0.5], ["Cl", "3e", 0.5, 0, 0], ["Cl", "6i", 0.1697, 0.8303, 0.6752]], "relaxed_in": "r²SCAN+rVV10", "starting_structure": "a calculated one from the Alexandria database"}, "ground_state": {"method": "r²SCAN+rVV10", "program": "our DFT code", "energy_above_hull_meV_per_atom": 49, "magnetic_order": "none"}, "notes_on_the_results": {"notes": ["Within 1.5 eV of the Fermi level the density of states, per eV and atom and averaged over about 0.1 eV, is highest (1.50) at the lower end of that range. Within 1.5 eV of the Fermi level it is lowest (0.000) at the upper end of that range.", "The remaining notes are on the crystal's structure and ground state.", "The ground state's Fermi level lies about 0.2 eV below a gap of about 4.1 eV, with 2 holes between them for every 15 atoms.", "By the formula's charges, there are holes on its Ag or its anions, which r²SCAN+rVV10 may spread too far. So the real crystal may have moments or a gap, as most other salts with such holes do in our calculations."]}, "run_times": {"this_property": ["Our DFT code, r²SCAN+rVV10 single point with density of states, 2 runs (15 atoms, 144 k-points, 968-point k-mesh for the density of states): 21 to 24 s each on 16 vCPUs.", "Of these, the runs added for the analysis of the shells (methods run: r²SCAN+rVV10) used 5.6 vCPU-minutes.", "Of these, the runs added for the analysis of the Fermi level (methods run: r²SCAN+rVV10) used 6.4 vCPU-minutes.", "A calculation may also rest on runs that weren't added for it."]}}